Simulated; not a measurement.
{"formula": "TiNi3", "space_group": "P6_3/mmc", "property": "the elastic constants, and the bulk, shear and Young's moduli", "method": {"name": "small strains, starting from the crystal as relaxed in r²SCAN+rVV10", "program": "our DFT code", "run_in": "r²SCAN+rVV10", "as_run": ["Our DFT code strained the relaxed crystal, in r²SCAN+rVV10."], "in_general": "The cell is strained slightly along each independent direction, its atoms are relaxed, and the elastic constants are read from the stresses, in the ground state's own method and magnetic order. The moduli are Hill's means for a dense polycrystal at 0 K. They say how a perfect crystal gives at first, and nothing of when it yields or breaks. Our DFT code, VASP or ABINIT gives the forces and stresses, and our own scripts fit the constants to them. Outside our DFT code they also relax the atoms, and they correct VASP's stress for its cutoff."}, "notes": ["Our DFT code strained the relaxed crystal, in r²SCAN+rVV10."], "structure": {"cell": {"a": 5.037, "c": 8.211}, "sites": [["Ti", "2a", 0, 0, 0], ["Ti", "2c", "1/3", "2/3", 0.25], ["Ni", "6g", 0.5, 0, 0], ["Ni", "6h", 0.8278, 0.6556, 0.25]], "relaxed_in": "r²SCAN+rVV10", "starting_structure": "a measured one from the Crystallography Open Database"}, "values": {"bulk_modulus_in_GPa": 221, "shear_modulus_in_GPa": 111, "Young's_modulus_in_GPa": 286}, "notes_on_the_results": {"notes": ["Elastic constants in GPa (atoms relaxed under strains of about 2%, x along a and y in the plane of a and b): C₁₁ = 381, C₁₂ = 152, C₁₃ = 127, C₃₃ = 414, C₄₄ = 95.4.", "A polycrystal, by Hill's mean: bulk modulus 221 GPa, shear modulus 111 GPa, Young's modulus 286 GPa, Poisson's ratio 0.28."]}, "run_times": {"this_calculation": ["Our DFT code, r²SCAN+rVV10 relaxation in a fixed cell for the elastic constants, 4 runs (16 atoms, 1,764 k-points): from 68 s (3 steps) to 8.3 min (4 steps) on 16 vCPUs, summing to 15 min."]}}